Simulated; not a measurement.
{"what": "Modifying a surface, as before an etch: added Br, on bare NiAl(110)", "coverage": "1 Br atom in the cell, which is 1.1 per nm², or 1/8 for each (1×1) cell of the unreconstructed face", "series": "The coverage changes, through 1, 4, 8, 12 and 16 in the cell.", "method": "Plane-wave PAW DFT in our DFT code, with a smooth cutoff centred on 570 eV, a Γ-centred 3×3 mesh, a dipole correction, and Gaussian smearing of 0.2 eV, extrapolated to zero. Slabs and gases were relaxed in r²SCAN+rVV10. RPBE and rev-vdW-DF2 are single points on the r²SCAN+rVV10 structures and lattice, and of those only rev-vdW-DF2 has dispersion. The cell keeps the untreated lattice, so a modified layer can be strained. Energies have no zero-point, thermal or spin–orbit terms, and none is a barrier. Each slab's energy had a search for lower electronic states, spin-polarised ones included. Each gas is the lowest of a few shapes, in each functional's own lowest spin, which needn't be the measured ground state.", "starting_surface": "Al₃₂Ni₃₂, over 92.4 Å². The slab was cut from the bulk crystal, with 4 atomic layers. The lowest 2 are held at the bulk's places.", "search": "Basin hopping with short anneals, on the learned potentials PET-MAD-XS and PET-MAD-S (1.6), which have no spin, tried 6,974 structures, with the added atoms on the surface, in its bonds and beneath it. The lowest structures with other added elements were also tried here, first on a learned potential. The surface's own atoms could move, but none was added or lost. A structure didn't count if a molecule had come off, if two like added atoms had bonded, if one lay among the held atoms, or if it stood over 6 Å above the starting top. DFT calculated 4 of them and relaxed 3, with PET-MAD-S choosing the optimiser's steps. DFT ranked them without spin, apart from the few that had a search for lower states. The lowest in this cell needn't be the real surface's form, nor one that it can reach.", "known_errors": "This kind's check against measurements passed for structures, and missed for energies and levels. In r²SCAN+rVV10, 25 bond lengths of adatoms on metals, Si and Ge were off by a mean 1.3% (0.03 Å), and the commonest site was right in all 30 layers, though for I on Ni(100) the lowest structure was a rebuilt one, and not the measured overlayer. It overbound H, O, Cl and I on metals by a mean 12% of the bond to the free atom (0.41 eV in 14 cases, against a mark of 8%), and by 28% in the four with a halogen. On those 14, rev-vdW-DF2 erred by 12% and RPBE by 5%. They take the lowest calculated coverage, which can be below the measured one. In r²SCAN+rVV10, eight changes of a work function, ionisation energy or electron affinity were off by a mean 38% (0.51 eV, against a mark of 25%), and 11 of 12 measured signs were right. The largest error was 87% (2.6 eV), for O on diamond, where the search found a rebuilt layer that the real surface needn't have. Against nine measured enthalpies of reactions among main-group gases, the bare electronic energies were off by a mean 2% (0.16 eV) in r²SCAN+rVV10, 8% in RPBE, 5% in rev-vdW-DF2 and 2% in HSE06. Against four of tungsten's fluorides, which also lack spin–orbit coupling, r²SCAN+rVV10 overbound by a mean 7% (0.9 eV). Removal energies haven't been checked against measurements, and aren't etch rates. They can jump by several eV between coverages, with how well the hole heals. Of about 1,600 whose remaining atoms another calculation also reached, a fifth were over 10% lower with the rest in its lowest known form. RPBE's removal energies can be far below the others'. In one test each on Si, TiN and HfO₂, relaxing the slabs in RPBE at its own volume raised them by 1, 5 and 19% (up to 0.65 eV), which closed under a fifth of that difference. A second search, twice as hard and from another seed, ended over 0.05 eV a cell above or below the first in 3 of 78 plain overlayers, and in 33 of 76 rebuilt layers. Those 33 differed by a median 3% of the mean reaction energy (0.04 eV), and four by over 10%. On the same structures and one k-point, VASP differed from our DFT code by a mean 0.7% in both 173 reaction energies (0.01 eV) and 100 removal energies (0.03 eV).", "lowest_structure_in_r²SCAN+rVV10": "The added atoms lie on the surface, and break none of its back bonds.", "reaction_energies_eV (negative is downhill)": [{"reaction": "1/2 Br₂(g) → Br(surface)", "mean_from_the_starting_surface": {"r²SCAN+rVV10": -1.92, "RPBE": -1.23, "rev-vdW-DF2": -1.68}, "methods_on_its_sign": "they agree"}, {"reaction": "Br(g) → Br(surface)", "mean_from_the_starting_surface": {"r²SCAN+rVV10": -3.09, "RPBE": -2.34, "rev-vdW-DF2": -2.92}, "methods_on_its_sign": "they agree"}, {"reaction": "HBr(g) → Br(surface) + 1/2 H₂(g)", "mean_from_the_starting_surface": {"r²SCAN+rVV10": -1.4, "RPBE": -0.75, "rev-vdW-DF2": -1.24}, "methods_on_its_sign": "they agree"}], "taking_off_an_atom": {"about": "The energy to take one atom of the surface into the gas, alone or with ligands from within 5 Å. PET-MAD-S ranked up to 12 unlike atoms that have enough within that reach, mostly with only their own and the nearest others, and DFT relaxed what the easiest of those left behind. That had no further search, so each value is an upper bound on its reaction's energy in this cell. A lone atom was taken from a modified site. Bonds and moves are net changes, since a like atom can drop into the hole. Only these products were tried.", "from_this_surface": [{"leaves_as": "Ni(g)", "its_unpaired_electrons_in_r²SCAN+rVV10": 2, "energy_eV": {"r²SCAN+rVV10": 5.49, "RPBE": 4.83, "rev-vdW-DF2": 5.54}, "methods_on_the_sign": "they agree", "bonds_cut": {"Al–Ni": 6, "Ni–Br": 1}, "net_bonds_gained_by_the_rest": {"Al–Br": 1}, "atoms_tried": 1, "largest_move_of_the_rest_Å": 0.51}], "from_the_starting_surface": [{"leaves_as": "Ni(g)", "its_unpaired_electrons_in_r²SCAN+rVV10": 2, "energy_eV": {"r²SCAN+rVV10": 5.87, "RPBE": 5.21, "rev-vdW-DF2": 5.91}, "methods_on_the_sign": "they agree", "bonds_cut": {"Al–Ni": 6}, "atoms_tried": 1, "largest_move_of_the_rest_Å": 0.11}]}, "the_modified_layer": {"about": "All in r²SCAN+rVV10, as means over each group. For the surface's own atoms, two numbers are the values before and after the modification. Bonds are judged by distance. A back bond joins two of the starting surface's atoms, other than H and terminal groups, and counts as broken once it's 25% longer or another atom has gone into it. ICOHP (more negative for a stronger covalent bond, and not a bond energy) and the bond order ICOBI come from our DFT code's own, still provisional projection, and compare only between bonds of the same elements. Bader's charges are left out where their basins are in doubt. Löwdin's depend on the projection, and show only trends.", "added_atoms": [{"atoms": "1 Br, bonded to 1 Al and 2 Ni", "height_over_those_Å": 1.99, "Bader_charge_e": -0.62, "Löwdin_charge_e": -0.12, "Br–Ni": {"length_Å": 2.539, "ICOHP_eV": -0.91, "ICOBI": 0.16}, "Br–Al": {"length_Å": 2.538, "ICOHP_eV": -3.74, "ICOBI": 0.51}}], "lowest_and_highest_added_atom_over_the_starting_top_Å": [1.88, 1.88], "mean_distance_to_the_nearest_like_added_atom_Å": {"Br": 9.9}, "the_surface's_atoms": [{"atoms": "1 Al, bonded to 1 Br of the added atoms", "rise_Å": -0.02, "Bader_charge_e": [1.51, 1.75], "change_of_Löwdin_charge_e": 0.1, "back_bonds_an_atom": {"before": 6.0, "kept": 6.0}, "kept_back_bonds": {"to": "Ni", "length_Å": [2.508, 2.507], "ICOHP_eV": [-1.42, -1.29], "ICOBI": [0.242, 0.21]}}, {"atoms": "2 Ni, bonded to 1 Br of the added atoms", "rise_Å": 0.04, "Bader_charge_e": [-1.81, -1.46], "change_of_Löwdin_charge_e": 0.01, "back_bonds_an_atom": {"before": 6.0, "kept": 6.0}, "kept_back_bonds": {"to": "Al", "length_Å": [2.448, 2.486], "ICOHP_eV": [-1.56, -1.42], "ICOBI": [0.263, 0.235]}}], "broken_back_bonds_in_the_cell": 0}, "levels_eV": {"work_function_before_and_after": {"r²SCAN+rVV10": [4.87, 4.75], "RPBE": [4.62, 4.51], "rev-vdW-DF2": [4.89, 4.79]}, "its_change": {"r²SCAN+rVV10": -0.13, "RPBE": -0.11, "rev-vdW-DF2": -0.1}}, "other_structures": {"others_that_r²SCAN+rVV10_relaxed_to_within_0.01_to_0.2_eV_a_cell": 1, "some_with_other_sites_or_bonds (which needn't be the next lowest)": [{"r²SCAN+rVV10_energy_above_this_one_eV_a_cell": 0.09, "added_atoms": "1 Br bonded to 2 Al and 1 Ni. Broken bonds of the surface's own: 0."}]}, "structure": {"about": "Relaxed in r²SCAN+rVV10, in Cartesian Å, and without its 32 deepest atoms.", "cell": [[11.43, 0.0, 0.0], [-5.715, 8.082, 0.0], [0.0, 0.0, 26.0]], "added": ["Br -1.43 3.58 10.02"], "others": ["Al 4.29 6.06 8.14", "Al 4.29 2.01 8.14", "Al 7.12 6.06 8.13", "Al 1.45 6.06 8.13", "Al 10.00 1.91 8.11", "Al 7.11 2.01 8.10", "Al 1.46 2.01 8.10", "Al -1.43 6.14 8.06", "Ni -2.87 4.06 7.98", "Ni 0.01 4.06 7.98", "Ni 2.88 4.03 7.95", "Ni 5.69 4.03 7.95", "Ni 0.01 8.08 7.94", "Ni -2.87 8.08 7.94", "Ni 2.84 8.07 7.93", "Ni -5.70 8.07 7.93", "Al 7.14 4.03 6.05", "Al 1.43 4.03 6.05", "Ni 8.58 2.02 6.04", "Ni -0.01 2.02 6.04", "Al -1.43 4.03 6.04", "Al 4.29 4.04 6.03", "Ni 0.00 6.04 6.03", "Ni -2.86 6.04 6.03", "Al 4.29 8.07 6.03", "Al -1.43 8.08 6.03", "Al 1.42 8.08 6.02", "Al -4.28 8.08 6.02", "Ni 2.86 6.06 6.01", "Ni 5.72 6.06 6.01", "Ni 2.87 2.01 6.00", "Ni 5.71 2.01 6.00"]}, "run_times": ["r²SCAN+rVV10 relaxation of the starting surface in our DFT code, with other functionals' single points (64 atoms): 1,199 s on 16 vCPUs (AMD EPYC).", "r²SCAN+rVV10 relaxations of a gas in our DFT code, with other functionals' single points, 5 runs (1 to 2 atoms): 29 to 625 s each on 8 vCPUs (AMD EPYC).", "relaxations with the treatment undone, on the learned potential PET-MAD-S (1.6): 19 s on 32 vCPUs (AMD EPYC 9755).", "r²SCAN+rVV10 relaxations of the surfaces that products leave behind, in our DFT code, with other functionals' single points, 2 runs (63 to 64 atoms): 585 to 813 s each on 32 vCPUs (Intel Xeon).", "basin hopping on the learned potentials PET-MAD-XS and PET-MAD-S (1.6), 2 runs (65 atoms): 452 to 549 s each on 16 vCPUs (AMD EPYC, Intel Xeon).", "r²SCAN+rVV10 relaxations of a coverage's candidates in our DFT code, with other functionals' single points (65 atoms): 1,714 s on 32 vCPUs (Intel Xeon).", "relaxations with a learned potential, and not DFT (65 atoms): 1 s on one shared H100."]}